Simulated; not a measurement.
{"formula": "Na5Dy4Si4O16F", "space_group": "I-4", "property": "orbital make-up of the electronic states", "method": {"name": "r²SCAN, with Löwdin's projections of the states", "program": "our DFT code", "known_error": "In our tests on 61 crystals, our DFT code and VASP agreed within 0.05 eV on a centre and 1 point on a share nine times in ten, but another choice of orbitals often changes a share by 10 to 60% of itself, and typically moves a centre by 0.1 eV, or by 0.3 for an early metal's d and 0.7 for a metal's p."}, "notes": ["Our DFT code projects the states on free atoms' orbitals, made orthogonal by Löwdin's method, and our own script averages over energy, so counts and shares are approximate.", "A shell's centre is the mean energy of the middle 80% of its filled states, over all its element's atoms, and its marks are the means around their 10% and 90% points. Its count includes its share of the bonds, so a formally empty shell has one too.", "What a shell has below the lowest energy that is counted, as in the 2s bands of N, O and F, is left out, so its count can be short.", "Energies are from the valence-band top, and states are counted down to −12 eV. A shell may have gaps between its marks, so its centre is a mean and needn't be a level. Weight in a distant band can pull a mark far out, and the centre too.", "The shares of the highest filled and the lowest empty state are means over any states that are degenerate with them. Those within 0.3 eV can differ, since a flatter band nearby can outweigh that state.", "The d shell of Dy is wide enough to take in part of the neighbours' states, so its weight in the filled states can be too high.", "The remaining notes are on the crystal's structure and ground state.", "Dy is calculated as trivalent, with its 4f electrons held in the core, so their moment and levels are left out. Its PAW file is pslibrary's, regenerated with an added f projector that was set by agreement with VASP.", "The gap in r²SCAN is usually too narrow, but the 4f levels that are left out, above all Pr's and Tb's, can really lie inside a wide gap, and make the real one narrower still."], "caution": "Some of these results are doubtful; see the notes after them.", "values": {"filled_shells": {"Dy 5d": {"electrons_per_atom": 1.2, "centre_eV": -2.74, "lower_mark_eV": -4.8, "upper_mark_eV": -0.8}, "Si 3p": {"electrons_per_atom": 0.9, "centre_eV": -3.56, "lower_mark_eV": -4.3, "upper_mark_eV": -2.3}, "O 2p": {"electrons_per_atom": 5.1, "centre_eV": -1.95, "lower_mark_eV": -4.4, "upper_mark_eV": -0.3}, "F 2p": {"electrons_per_atom": 5.6, "centre_eV": -3.28, "lower_mark_eV": -4.4, "upper_mark_eV": -1.6}}, "shares_within_0.3_eV_of_the_valence_band_top_percent": {"O 2p": 96, "Dy 5d": 1, "the rest": 2}, "shares_within_0.3_eV_of_the_conduction_band_bottom_percent": {"Dy 5d": 8, "O 2p": 3, "Si 3p": 1, "the rest": 88}, "shares_of_the_highest_filled_state_percent": {"O 2p": 96, "Dy 5d": 2, "the rest": 1}, "shares_of_the_lowest_empty_state_percent": {"Dy 5d": 6, "O 2p": 1, "the rest": 92}}, "structure": {"cell": {"a": 11.538, "c": 5.396}, "sites": [["Na", "2a", 0, 0, 0], ["Na", "8g", 0.0891, 0.3946, 0.4897], ["Dy", "8g", 0.1155, 0.8179, 0.4759], ["Si", "8g", 0.1039, 0.247, 0.9888], ["O", "8g", 0.0336, 0.2071, 0.7414], ["O", "8g", 0.0488, 0.1853, 0.2322], ["O", "8g", 0.1097, 0.3873, 0.0179], ["O", "8g", 0.2034, 0.7636, 0.0676], ["F", "2b", 0, 0, 0.5]], "relaxed_in": "r²SCAN", "starting_structure": "a calculated one from the Materials Project"}, "ground_state": {"method": "r²SCAN", "program": "our DFT code", "energy_above_hull_meV_per_atom": 0, "magnetic_order_without_4f_moments": "none"}, "notes_on_the_results": {"notes": ["The rest of the states lies in shells that aren't named, such as most elements' outer s, or in no orbital, as between the atoms. At the conduction-band bottom it is so large that the named shells are a poor description. Most metals' empty p shells aren't projected on, so their neighbours' counts and shares take in part of that weight."]}, "run_times": {"this_property": ["Our DFT code, r²SCAN single point with density of states (30 atoms, 5×5×5 k-mesh, 12×12×12 k-mesh for the density of states): 2.2 min on 16 vCPUs (AMD EPYC)."]}}